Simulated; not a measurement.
{"formula": "Mg3Zr2NbN6", "space_group": "C2/m", "property": "relaxed structure and formation energy", "method": {"name": "r²SCAN", "program": "dft", "known_error": "On compounds other than oxides and halides in our tests, it missed measured formation enthalpies by 0.06 eV per atom and volumes by 1.6% on average. Its competing phases and elements may have used any of our builds. Put on one zero, their energies agreed within 0.13 meV per atom in nine of ten, but about one magnetic run in fifty ended in another state."}, "notes": ["A learned potential took the relaxation's first steps, and DFT finished it. No distortion of lower symmetry was looked for, except any that an order of spins or orbitals brings, so the crystal may be unstable against one.", "The hull is built from a list of measured and predicted phases of these elements, in the same method. Most of those were relaxed by a learned potential and then loosely by DFT, which in a few left the potential's cell as it was.", "In our tests the cohesive energies of 22 transition metals missed by 0.4 eV per atom on average, and a compound carries its elements' errors in proportion.", "The states at the Fermi level are averaged over about 0.1 eV.", "A label such as Mg1 counts that element's sites, in the structure's order.", "The formation energy is relative to hcp Mg, ω-Zr (lower in r²SCAN than its usual form), bcc Nb and N₂ molecules.", "Our list of phases has no other structure of this formula, so none was compared."], "values": {"formation_energy_eV_per_atom": -1.458, "energy_above_hull_meV_per_atom": 52, "cohesive_energy_eV_per_atom": 5.76, "band_gap_eV": 0.0, "states_at_fermi_level_per_eV_per_atom": 0.17, "unenhanced_sommerfeld_coefficient_mJ_per_K2_per_mol_of_atoms": 0.4, "density_g_per_cm3": 5.39, "volume_Å3_per_atom": 11.09, "magnetic_order": "none", "dimensions_of_bonding": 3, "is_polar": false, "nearest_neighbours_Å": {"Nb–N": 2.15, "Zr–N": 2.21, "Mg–N": 2.22}, "neighbours": {"Mg1 and Mg2": "6 N at 2.22 to 2.33 Å [MgN₆ octahedron]", "Zr": "6 N (3 at 2.21, 2 at 2.22 and 1 at 2.23 Å), 6 Mg (2 at 3.14, 2 at 3.15 and 2 at 3.16 Å), 2 Nb at 3.15 Å and 4 Zr (2 at 3.16 and 2 at 3.19 Å) [ZrN₆ octahedron]", "Nb": "6 N (2 at 2.15 and 4 at 2.18 Å), 6 Mg (4 at 3.14 and 2 at 3.15 Å), 4 Zr at 3.15 Å and 2 Nb at 3.16 Å [NbN₆ octahedron]", "N1": "1 Nb at 2.15 Å, 2 Zr at 2.22 Å and 3 Mg (2 at 2.24 and 1 at 2.33 Å)", "N2": "3 Zr (2 at 2.21 and 1 at 2.23 Å) and 3 Mg (1 at 2.24 and 2 at 2.25 Å)", "N3": "2 Nb at 2.18 Å, 1 Zr at 2.21 Å and 3 Mg (1 at 2.22 and 2 at 2.28 Å)"}, "shortest_distances_of_other_pairs_Å": {"Mg–Mg": 3.15}, "lowest_mixture_of_other_formulas": [{"formula": "MgZrN2", "space_group": "I4_1/amd", "share_of_atoms": 0.667, "formation_energy_eV_per_atom": -1.609, "structure_is_from": "the Materials Project"}, {"formula": "MgNb2N3", "space_group": "P6_3/mcm", "share_of_atoms": 0.167, "formation_energy_eV_per_atom": -1.381, "structure_is_from": "our own calculations"}, {"formula": "Mg2NbN3", "space_group": "C2/c", "share_of_atoms": 0.167, "formation_energy_eV_per_atom": -1.241, "structure_is_from": "the Materials Project"}], "energy_above_that_mixture_meV_per_atom": 52}, "structure": {"cell": {"a": 13.726, "b": 3.157, "c": 6.302, "beta": 102.81}, "sites": [["Mg", "2a", 0, 0, 0], ["Mg", "4i", 0.3347, 0, 0.6683], ["Zr", "4i", 0.3344, 0, 0.1682], ["Nb", "2c", 0, 0, 0.5], ["N", "4i", 0.1609, 0, 0.5813], ["N", "4i", 0.1677, 0, 0.0783], ["N", "4i", 0.4996, 0, 0.2608]], "relaxed_in": "r²SCAN", "before_relaxation": {"source": "a calculated one from the Alexandria database", "space_group": "C2/m", "cell": {"a": 13.828, "b": 3.18, "c": 6.353, "beta": 102.94}, "sites": [["Mg", "2a", 0, 0, 0], ["Mg", "4i", 0.3345, 0, 0.6684], ["Zr", "4i", 0.3343, 0, 0.1684], ["Nb", "2c", 0, 0, 0.5], ["N", "4i", 0.1614, 0, 0.5806], ["N", "4i", 0.1674, 0, 0.0792], ["N", "4i", 0.5, 0, 0.2601]]}}, "notes_on_the_results": {"notes": ["Through its 6 N, Mg1 shares edges with 6 Mg, 4 Zr and 2 Nb, and corners with 2 Zr and 4 Nb. Through its 6 N, Mg2 shares edges with 6 Mg, 4 Zr and 2 Nb, and corners with 5 Zr and 1 Nb. Through its 6 N, Zr shares edges with 6 Mg, 4 Zr and 2 Nb, and corners with 6 Mg. Through its 6 N, Nb shares edges with 6 Mg, 4 Zr and 2 Nb, and corners with 6 Mg.", "No lower state came from starting with parallel spins.", "Its Fermi level lies about 1.0 eV above a gap of about 0.8 eV, with 1 electron between them for every 12 atoms."]}, "run_times": {"relaxation_and_ground_state": ["The learned potential PET-MAD, first guess at the structure, which DFT may not use (12 atoms): 10 s on 4 vCPUs (AMD EPYC).", "r²SCAN single point, 2 runs (12 atoms): 7 s (270 k-points, light settings) and 9 s (80 k-points, spin-polarised) on 4 vCPUs (AMD EPYC).", "r²SCAN single point, 3 runs (12 atoms): from 7 s (270 k-points, spin-polarised, light settings) to 11 s (756 k-points) on 16 vCPUs (AMD EPYC), summing to 27 s.", "r²SCAN relaxation (12 atoms, 288 k-points, 6 steps): 9 s on 16 vCPUs (AMD EPYC).", "r²SCAN single point with band energies (12 atoms, 405 k-points, bands at 477 k-points): 13 s on 16 vCPUs (AMD EPYC).", "Together these used 15 vCPU-minutes."]}}